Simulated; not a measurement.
{"material": "amorphous SiO₂/largely crystalline HfO₂ with an oxide layer of 50% Tb and 50% Ti", "family": "dipole layers between amorphous silica and largely crystalline hafnia", "design": {"dopant": "Tb", "codopant": "Ti", "share": 50}, "added_cations_1e14_per_cm2": {"Tb": 3.63, "Ti": 3.63}, "method": "Learned potentials made this structure. NEP89 quenched the two films, and PET-MAD relaxed them, and then, with every mass set to 25 u, melted the middle of the stack at 5000 K, held it at 3200 K for 4.5 ps, cooled it to 1400 K in 9 ps and then to 100 K, and relaxed it. r²SCAN in our DFT code at 500 eV (PAW, Γ point, dipole correction) then relaxed it for up to 12 steps, towards 0.12 eV/Å. Atoms tagged 0 stayed where the potentials put them, and those tagged 2 moved as one body. The undoped stacks' and crystalline oxides' values were calculated beforehand in our DFT code, with the same PAW files. A threshold shift is the vacuum step of a blank, which is the same stack with a layer of HfO₂, less this stack's. The learned potential is poor for open 4f shells, so it melted Y in place of Tb, and only the DFT relaxation tells the two apart. There Tb is trivalent, with its 4f electrons held in the core, so their levels are left out of the gap.", "check_against_measurements": "This method missed its check: for six elements, differences between mean shifts were 0.32 V off, where 0.25 was allowed and predicting no change gives 0.44. That supports a large change's direction, and not its size. The other quantities are unchecked. No measured shift was compared for Tb. Measured with Ti alone, in other stacks: about +0.25 V for 1 nm of its oxide (Maeng et al., Applied Physics Letters 96, 082905, 2010).", "limits": "There is no silicon channel, gate metal or fixed charge, and the layer was put at the interface by hand. The potentials have no explicit long-range electrostatics. PET-MAD's energies favour large dipoles more than r²SCAN's do, so it probably exaggerates differences between layers. The slab's free faces can set its gap. The melt's height is fixed by an assumed volume for each oxide, which the added thickness mostly repeats.", "note": "This is one small glass. Its step scatters from glass to glass by 0.6 to 1.2 V, depending on the layer, so only the mean of many is a prediction. A state's shares are as our DFT code divides it among the atoms, and another division would give other shares.", "caution": "Some of these results are doubtful; see the notes after them.", "zero_of_the_shifts": "The blank only adds HfO₂ to HfO₂, which should shift nothing, yet its vacuum step lies 0.26 ± 0.05 V from that of the stack with no layer, for an unknown cause. So the zero of these shifts is unsure by about that much, and those from the blank were mostly more negative than the measured ones. This layer's mean shift is negative from the blank and positive from the stack with no layer, so the calculation doesn't show which way it moves a threshold.", "threshold_shift_of_all_cells_V": {"mean": -0.234, "standard_error": 0.068, "cells": 128, "mean_from_the_stack_with_no_layer": 0.031}, "r2SCAN": {"vacuum_step_hafnia_less_silica_eV": -1.922, "slab_gap_eV": 3.628, "highest_filled_state_shares": {"Si": 0.0, "O": 0.95, "Hf": 0.03, "Ti": 0.02, "Tb": 0.01}, "lowest_empty_state_shares": {"Si": 0.0, "O": 0.22, "Hf": 0.06, "Ti": 0.71, "Tb": 0.01}, "threshold_shift_V": 0.442, "largest_force_left_eV_per_angstrom": 0.116, "dopants": {"Tb": {"effective_coordination_number": 5.22, "oxygen_bond_angstrom": 2.284, "share_of_its_oxygens_on_Si": 0.12, "share_of_its_oxygens_on_Hf": 0.69}, "Ti": {"effective_coordination_number": 4.8, "oxygen_bond_angstrom": 1.897, "share_of_its_oxygens_on_Si": 0.22, "share_of_its_oxygens_on_Hf": 0.67}}, "Si_O_Si_bridges": 43, "oxygens_on_one_Si": 10, "O_O_bonds": 0}, "structure_from_the_learned_potentials": {"cell_angstrom": [10.5, 10.5, 29.0], "elements": "Si O Si O O O O O O Si O O Si O O O Si O O O Si O O O Si O O O O O Si O Si Si Si Si Si Si O O O O O Si Si O O O Si O O Si O Si Si O O Si O Si O O O O Si O O O O O Si O O Hf O O O O O O O O Hf Hf O Hf O O Hf O O O O O O O O O Hf Hf Hf Hf Hf Hf Hf O Hf O O O O O Hf Hf Hf Hf O O O Hf O O O Hf O O O Hf O O O O O Hf Hf O O O O Hf O Hf O O O O O Ti Tb O O O Tb O O O O Ti O O O Tb O Ti Tb Ti", "tags": "0010100110000100011111110000010100001110001101101101011001100100011011102112212211121121212121122212121112211112112122112222112222121221121212211111111111111111111111", "positions_angstrom": [[4.132, 8.754, 5.871], [2.688, 8.373, 5.169], [0.998, 4.609, 15.32], [7.721, 10.191, 6.232], [0.245, 5.741, 14.491], [3.812, 10.216, 6.479], [1.936, 1.716, 5.989], [3.936, 3.111, 10.067], [3.431, 9.04, 12.272], [5.612, 3.394, 6.583], [0.353, 2.418, 8.079], [10.269, 0.332, 6.585], [8.254, 7.881, 8.406], [9.55, 2.831, 10.271], [8.756, 3.938, 7.841], [3.432, 5.638, 8.289], [9.342, 2.672, 8.673], [3.708, 0.445, 10.44], [3.111, 8.113, 15.148], [5.389, 0.38, 12.42], [3.412, 7.564, 11.6], [5.929, 4.894, 10.555], [6.301, 2.363, 10.79], [1.343, 6.089, 9.706], [0.407, 1.832, 6.541], [3.043, 1.366, 8.259], [9.001, 9.326, 8.389], [4.945, 4.82, 6.16], [0.233, 7.231, 5.49], [1.382, 3.211, 14.604], [9.237, 6.753, 5.929], [3.313, 7.793, 9.977], [8.638, 3.799, 6.214], [2.546, 6.866, 8.914], [3.883, 5.871, 6.734], [1.753, 7.31, 6.016], [0.96, 5.822, 11.265], [6.503, 1.552, 12.21], [6.353, 2.464, 13.589], [9.83, 2.774, 5.714], [2.514, 5.866, 5.839], [5.71, 3.415, 8.187], [0.143, 1.706, 12.521], [3.862, 0.077, 11.994], [7.04, 8.724, 6.013], [7.455, 6.627, 12.154], [2.903, 1.135, 12.756], [8.46, 1.379, 8.195], [5.506, 3.465, 9.85], [7.934, 0.87, 12.259], [4.424, 7.41, 6.759], [8.701, 7.396, 11.425], [5.634, 8.903, 5.209], [6.059, 5.827, 11.908], [0.389, 2.709, 11.239], [9.16, 6.843, 7.552], [8.917, 5.226, 5.501], [3.042, 1.775, 9.798], [8.097, 7.426, 9.91], [3.354, 1.25, 6.69], [6.888, 8.104, 7.535], [9.096, 8.824, 12.038], [7.098, 3.296, 5.918], [4.581, 2.198, 6.179], [8.854, 0.055, 7.345], [0.701, 10.462, 14.373], [2.274, 5.254, 16.181], [1.863, 7.658, 7.636], [9.993, 6.432, 11.521], [4.818, 6.85, 11.921], [6.425, 3.896, 14.372], [8.114, 7.74, 5.266], [9.114, 1.539, 23.777], [1.443, 4.686, 18.264], [7.878, 6.747, 17.685], [6.305, 1.536, 23.827], [9.115, 5.041, 23.774], [9.068, 8.906, 14.812], [1.375, 3.288, 22.015], [3.87, 8.537, 23.778], [2.686, 8.608, 20.16], [3.015, 1.003, 15.362], [9.356, 10.436, 13.226], [10.409, 10.286, 23.403], [0.619, 10.468, 19.312], [4.071, 3.297, 19.683], [3.865, 1.544, 23.773], [7.898, 5.053, 20.22], [7.743, 1.538, 22.304], [5.418, 1.713, 20.182], [3.906, 6.787, 21.818], [1.53, 10.118, 17.018], [9.121, 8.54, 23.777], [5.187, 8.359, 19.438], [0.186, 8.01, 16.855], [3.862, 5.041, 23.778], [6.304, 5.037, 23.828], [3.9, 3.295, 21.818], [9.288, 3.545, 19.743], [5.159, 6.788, 23.404], [8.81, 6.774, 19.568], [2.494, 5.039, 22.302], [1.67, 1.383, 18.284], [8.832, 2.572, 16.242], [3.905, 6.85, 19.711], [6.625, 3.288, 22.014], [10.412, 6.788, 23.399], [8.128, 3.402, 18.117], [7.107, 1.603, 16.817], [8.301, 1.535, 19.989], [8.661, 9.761, 17.719], [9.151, 3.287, 21.82], [1.398, 8.602, 18.468], [10.07, 10.064, 16.21], [7.742, 5.038, 22.303], [4.448, 10.417, 19.749], [9.154, 10.286, 21.82], [1.056, 5.039, 23.825], [7.86, 8.522, 20.165], [9.192, 10.004, 19.645], [1.055, 1.537, 23.831], [6.312, 8.54, 23.829], [6.629, 10.287, 22.011], [5.155, 3.288, 23.401], [2.801, 1.531, 20.155], [2.635, 4.875, 20.149], [6.63, 6.789, 22.017], [5.162, 10.286, 23.402], [1.378, 10.288, 22.015], [3.905, 10.285, 21.82], [10.256, 5.349, 19.234], [9.155, 6.79, 21.817], [10.378, 1.517, 17.056], [2.498, 8.539, 22.304], [2.491, 1.539, 22.304], [10.29, 8.149, 19.605], [0.57, 2.939, 19.174], [1.381, 6.79, 22.009], [3.65, 0.575, 17.991], [10.405, 3.287, 23.404], [0.867, 4.23, 11.624], [7.747, 8.538, 22.305], [1.062, 8.537, 23.826], [5.046, 5.225, 19.3], [7.856, 4.163, 15.175], [5.448, 2.978, 18.134], [1.58, 2.031, 10.387], [3.358, 9.715, 16.096], [6.315, 4.94, 17.482], [6.261, 0.017, 18.708], [5.972, 4.979, 13.282], [3.363, 8.484, 17.559], [9.38, 6.894, 15.621], [5.375, 3.856, 15.606], [0.005, 4.258, 16.628], [5.089, 6.679, 16.774], [2.158, 6.624, 12.074], [1.698, 1.461, 14.032], [5.156, 9.94, 16.087], [2.814, 3.181, 17.997], [8.938, 1.035, 14.966], [6.424, 8.678, 17.577], [2.307, 6.577, 18.32], [3.319, 6.904, 16.455], [4.904, 1.78, 16.269], [6.809, 1.765, 18.72]]}, "structure_after_r2SCAN": {"cell_angstrom": [10.5, 10.5, 29.0], "elements": "Si O Si O O O O O O Si O O Si O O O Si O O O Si O O O Si O O O O O Si O Si Si Si Si Si Si O O O O O Si Si O O O Si O O Si O Si Si O O Si O Si O O O O Si O O O O O Si O O Hf O O O O O O O O Hf Hf O Hf O O Hf O O O O O O O O O Hf Hf Hf Hf Hf Hf Hf O Hf O O O O O Hf Hf Hf Hf O O O Hf O O O Hf O O O Hf O O O O O Hf Hf O O O O Hf O Hf O O O O O Ti Tb O O O Tb O O O O Ti O O O Tb O Ti Tb Ti", "tags": "0010100110000100011111110000010100001110001101101101011001100100011011102112212211121121212121122212121112211112112122112222112222121221121212211111111111111111111111", "positions_angstrom": [[4.132, 8.754, 5.871], [2.688, 8.373, 5.169], [0.714, 4.463, 15.186], [7.721, 10.191, 6.232], [-0.031, 5.587, 14.346], [3.812, 10.216, 6.479], [1.936, 1.716, 5.989], [3.878, 3.129, 10.056], [3.353, 9.028, 12.276], [5.612, 3.394, 6.583], [0.353, 2.418, 8.079], [10.269, 0.332, 6.585], [8.254, 7.881, 8.406], [9.521, 2.866, 10.262], [8.756, 3.938, 7.841], [3.432, 5.638, 8.289], [9.342, 2.672, 8.673], [3.643, 0.439, 10.431], [2.79, 7.971, 15.024], [5.342, 0.324, 12.355], [3.377, 7.559, 11.594], [5.876, 4.908, 10.514], [6.23, 2.354, 10.717], [1.346, 6.07, 9.696], [0.407, 1.832, 6.541], [3.043, 1.366, 8.259], [9.001, 9.326, 8.389], [4.945, 4.82, 6.16], [0.233, 7.231, 5.49], [1.174, 3.091, 14.48], [9.237, 6.753, 5.929], [3.294, 7.801, 9.977], [8.638, 3.799, 6.214], [2.546, 6.866, 8.914], [3.883, 5.871, 6.734], [1.753, 7.31, 6.016], [0.952, 5.79, 11.245], [6.427, 1.515, 12.101], [6.253, 2.417, 13.473], [9.83, 2.774, 5.714], [2.514, 5.866, 5.839], [5.71, 3.415, 8.187], [0.048, 1.643, 12.438], [3.799, 0.053, 11.974], [7.04, 8.724, 6.013], [7.438, 6.556, 12.151], [2.855, 1.092, 12.779], [8.46, 1.379, 8.195], [5.448, 3.479, 9.818], [7.865, 0.858, 12.078], [4.424, 7.41, 6.759], [8.666, 7.314, 11.373], [5.634, 8.903, 5.209], [6.007, 5.822, 11.869], [0.354, 2.7, 11.213], [9.16, 6.843, 7.552], [8.917, 5.226, 5.501], [3.005, 1.781, 9.79], [8.043, 7.355, 9.878], [3.354, 1.25, 6.69], [6.888, 8.104, 7.535], [9.048, 8.771, 11.908], [7.098, 3.296, 5.918], [4.581, 2.198, 6.179], [8.854, 0.055, 7.345], [0.478, 10.349, 14.266], [1.962, 5.109, 16.069], [1.863, 7.658, 7.636], [9.974, 6.383, 11.477], [4.811, 6.897, 11.9], [6.228, 3.827, 14.276], [8.114, 7.74, 5.266], [8.701, 1.358, 23.605], [1.1, 4.515, 18.122], [7.554, 6.585, 17.533], [5.892, 1.356, 23.656], [8.702, 4.86, 23.603], [8.797, 8.77, 14.631], [0.962, 3.107, 21.844], [3.457, 8.356, 23.606], [2.305, 8.415, 20.005], [2.668, 0.879, 15.361], [9.212, 10.376, 13.083], [9.996, 10.105, 23.232], [0.253, 10.297, 19.155], [3.71, 3.125, 19.525], [3.452, 1.363, 23.601], [7.515, 4.876, 20.037], [7.329, 1.358, 22.133], [5.065, 1.547, 20.034], [3.493, 6.606, 21.647], [1.189, 9.919, 16.89], [8.708, 8.359, 23.606], [4.827, 8.207, 19.306], [-0.176, 7.819, 16.711], [3.449, 4.86, 23.607], [5.891, 4.856, 23.657], [3.487, 3.114, 21.647], [8.945, 3.376, 19.591], [4.746, 6.607, 23.232], [8.457, 6.596, 19.411], [2.08, 4.858, 22.131], [1.326, 1.207, 18.122], [8.544, 2.414, 16.104], [3.547, 6.697, 19.546], [6.212, 3.107, 21.843], [9.999, 6.607, 23.228], [7.813, 3.22, 17.964], [6.81, 1.434, 16.664], [7.945, 1.358, 19.84], [8.325, 9.603, 17.56], [8.738, 3.106, 21.649], [1.028, 8.414, 18.322], [9.748, 9.884, 16.058], [7.329, 4.858, 22.132], [4.1, 10.253, 19.605], [8.741, 10.106, 21.648], [0.642, 4.858, 23.654], [7.478, 8.344, 19.979], [8.838, 9.828, 19.489], [0.642, 1.356, 23.66], [5.898, 8.359, 23.658], [6.215, 10.106, 21.84], [4.741, 3.108, 23.23], [2.433, 1.36, 19.993], [2.248, 4.69, 19.987], [6.217, 6.608, 21.846], [4.749, 10.106, 23.231], [0.965, 10.108, 21.844], [3.492, 10.104, 21.649], [9.898, 5.173, 19.072], [8.742, 6.609, 21.646], [10.054, 1.34, 16.904], [2.084, 8.358, 22.132], [2.078, 1.358, 22.133], [9.92, 7.984, 19.465], [0.216, 2.768, 19.005], [0.968, 6.609, 21.838], [3.309, 0.376, 17.858], [9.992, 3.106, 23.232], [0.865, 4.202, 11.624], [7.333, 8.358, 22.134], [0.648, 8.356, 23.655], [4.666, 5.048, 19.164], [7.626, 4.103, 15.12], [5.112, 2.808, 17.988], [1.539, 2.011, 10.373], [3.034, 9.562, 15.994], [6.016, 4.784, 17.373], [5.909, -0.138, 18.552], [5.832, 4.958, 13.222], [3.024, 8.311, 17.432], [9.014, 6.718, 15.413], [5.131, 3.731, 15.464], [-0.293, 4.061, 16.462], [4.763, 6.53, 16.677], [2.141, 6.595, 12.066], [1.497, 1.348, 13.938], [4.828, 9.774, 15.948], [2.477, 3.006, 17.843], [8.655, 0.894, 14.811], [6.105, 8.507, 17.435], [1.951, 6.415, 18.18], [2.997, 6.756, 16.323], [4.612, 1.638, 16.124], [6.474, 1.595, 18.566]]}, "notes_on_the_results": {"known_limit": "Where our DFT code holds a lanthanide's 4f shell in the core, it uses pslibrary's PAW files with an added f projector. That projector was set by agreement with VASP, so a repeat in VASP isn't wholly independent. "}, "run_times": ["melt and quench of 2 cells with the learned potential PET-MAD, 64 runs (166 atoms): 2,041 to 7,983 s each on 4 vCPUs (AMD EPYC, Intel Xeon).", "r²SCAN relaxation in our DFT code, 128 runs (166 atoms): 125 to 1,268 s each on 16 vCPUs (AMD EPYC, Intel Xeon).", "HSE06 single point in our DFT code, 4 runs (166 atoms): 578 to 921 s each on 16 vCPUs (AMD EPYC, Intel Xeon)."]}